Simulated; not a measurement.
{"material": "amorphous La₂O₃", "defect": "Ce in place of La", "method": "These results are calculated by density functional theory, in the hybrid HSE06 unless a key names another functional. The film is modelled by 6 periodic cells, with no surface, which were chosen from 9 for a low energy and a wide gap. First the learned potential PET-MAD-S 1.6 quenched them from the melt at about 400 K/ps, with springs to keep hot anions from pairing. r²SCAN then aged each by keeping whichever of over 100 local disturbances lowered it, and r²SCAN+rVV10 relaxed it to zero stress. Plain r²SCAN then relaxed its atoms once more. Each site is a random La atom of a cell. The film only relaxes about the defect, and isn't melted or annealed with it, so an impurity that was there during growth may be bonded otherwise. Our plane-wave PAW DFT code relaxed each charge at fixed volume and spin, first in r²SCAN (500 eV) from distorted starts and from the neighbouring charges' structures, and then in HSE06 (450 eV) from the best of those, at Γ. Spin–orbit coupling and zero-point motion are left out. Charged cells have Kumagai and Oba's correction, and vertical levels that of Gake et al., both in our own code, with the film's dielectric constants from perturbation theory in r²SCAN, at Γ in one to three of its cells.", "known_error": "In our tests, mostly on vacancies, H and main-group guests in oxides and nitrides, a site's thermodynamic level in HSE06 moved by 0.05 eV in VASP at the same structures (root mean square), by 0.2 in a cell four times as large, and by 0.2 with 60% more starts, which moved a mean of six sites by 0.1. Most hardly moved, and a few by 1 eV or more. Those starts moved HSE06's vertical levels by 0.4 eV, and formation energies in both HSE06 and r²SCAN by 0.2, apart from two sites in Si₃N₄. Where we compared them, HSE06's gaps of such cells lay from about 1.5 eV under measured ones (SiO₂ and AlN) to about 1 over (Nb₂O₅), so whether a level near an edge is in a real film's gap isn't settled.", "check_against_measurements": "In HSE06, eleven vertical levels in amorphous oxides were 0.9 eV from measured absorption, photoemission and detrapping energies (root mean square), which misses our bar of 0.6, though an absorption also has the attraction that these leave out. The error in a change was 1.2 eV, against 2.1 for predicting none. HSE06's thermodynamic levels in two silicate glasses failed against redox potentials in melts: under 80% of pairs were in order, and changes were worse than predicting none. A melt compensates each charge and these cells don't, and the errors follow the defect's charge, by about 1 eV for each unit.", "definitions": "A level is the Fermi level at which two relaxed charges are equal in energy, whatever barrier lies between them. A vertical level keeps the atoms of its first charge, and has no attraction between electron and hole. Each method's edges are its own highest filled and lowest empty levels of the same cell with nothing added. They can be tail states, and they and the film's own traps can lie on the miscoordinated atoms that a fast quench leaves. U is the level at which a charge gains an electron less that at which it loses one. It is given only at sites where every carrier is on or beside the defect, and the spin on the Ce changes in both steps with no bond between anions made or broken, so its mean needn't be the difference of the mean levels. A carrier counts as spread if under about half of it lies in a sphere of 15 atoms' volume. So small a cell can't hold a shallow, hydrogen-like state. A state with no unpaired electron is spin-restricted. Each method has its own state of each charge, which is the lowest that it found, except that one with a spread carrier has to be 0.7 eV lower to count, and one with a carrier trapped elsewhere 0.5 eV. Charges that weren't tried can be lower, as the film itself can trap further carriers. A bond is any contact within 0.45 Å of the covalent radii's sum that no third atom bridges at over 80°. Formation energies have the Fermi level at the method's own valence edge, and exchange atoms with fcc Ce and double hcp La. They leave out what the glass itself gained, where undoing the defect shows a gain. If the Ce held all the change, its formal valence would be the charge plus 3.", "charges_tried": ["+1", "0", "−1"], "sites": 6, "levels": [{"charges": "+1/0", "above_valence_edge_in_hse06_ev": {"mean": 2.68, "standard_deviation": 0.14, "sites": 6}, "below_conduction_edge_in_hse06_ev": {"mean": 2.07, "standard_deviation": 0.16, "sites": 6}, "above_valence_edge_by_site_in_hse06_ev": [2.68, 2.92, 2.54, 2.55, 2.76, 2.65], "above_valence_edge_in_r2scan_ev": {"mean": 2.34, "standard_deviation": 0.14, "sites": 6}}, {"charges": "0/−1", "above_valence_edge_in_hse06_ev": {"mean": 4.12, "standard_deviation": 0.19, "sites": 6}, "below_conduction_edge_in_hse06_ev": {"mean": 0.64, "standard_deviation": 0.13, "sites": 6}, "above_valence_edge_by_site_in_hse06_ev": [4.41, 4.05, 4.15, 4.21, 3.88, 3.99], "above_valence_edge_in_r2scan_ev": {"mean": 3.36, "standard_deviation": 0.13, "sites": 6}, "notes_on_hse06": ["At all 6 sites a carrier lies mainly on the film's atoms beyond the defect's first neighbours at charge −1, in a trap that the film has anyway or that the defect made."]}], "vertical_levels": [{"from_charge": "+1", "to_charge": "0", "above_valence_edge_in_hse06_ev": {"mean": 4.06, "standard_deviation": 0.09, "sites": 6}, "below_conduction_edge_in_hse06_ev": {"mean": 0.7, "standard_deviation": 0.12, "sites": 6}, "above_valence_edge_by_site_in_hse06_ev": [4.01, 4.18, 3.97, 4.07, 4.13, 3.97]}, {"from_charge": "0", "to_charge": "+1", "above_valence_edge_in_hse06_ev": {"mean": 1.32, "standard_deviation": 0.2, "sites": 6}, "below_conduction_edge_in_hse06_ev": {"mean": 3.44, "standard_deviation": 0.21, "sites": 6}, "above_valence_edge_by_site_in_hse06_ev": [1.35, 1.62, 1.15, 1.06, 1.38, 1.34]}], "states_in_hse06": [{"charge": "+1", "sites_where_it_is_the_lowest_of_the_charges_tried_somewhere_in_the_gap": 6, "sites_by_unpaired_electrons": {"0": 6}, "bonds_of_the_added_Ce": {"O": {"mean_number": 5.7, "mean_length_angstrom": 2.24}}, "formation_energy_in_r2scan_ev": {"mean": -2.32, "standard_deviation": 0.23, "sites": 6}}, {"charge": "0", "sites_by_where_its_carriers_lie": {"on or beside the defect": 6}, "sites_where_it_is_the_lowest_of_the_charges_tried_somewhere_in_the_gap": 6, "sites_by_unpaired_electrons": {"1": 6}, "sites_by_element_with_most_spin": {"Ce": 6}, "spin_on_the_added_Ce_where_the_state_has_unpaired_electrons": {"mean": 0.99, "standard_deviation": 0.0, "sites": 6}, "bonds_of_the_added_Ce": {"O": {"mean_number": 5.8, "mean_length_angstrom": 2.41}}, "formation_energy_in_r2scan_ev": {"mean": 0.02, "standard_deviation": 0.09, "sites": 6}}, {"charge": "−1", "sites_by_where_its_carriers_lie": {"some trapped elsewhere in the film": 6}, "sites_where_it_is_the_lowest_of_the_charges_tried_somewhere_in_the_gap": 6, "sites_by_unpaired_electrons": {"2": 6}, "sites_by_element_with_most_spin": {"Ce": 6}, "sites_where_a_start_failed_so_that_the_lowest_state_may_be_missed": 1, "spin_on_the_added_Ce_where_the_state_has_unpaired_electrons": {"mean": 1.06, "standard_deviation": 0.11, "sites": 6}, "bonds_of_the_added_Ce": {"O": {"mean_number": 5.8, "mean_length_angstrom": 2.43}}, "formation_energy_in_r2scan_ev": {"mean": 3.38, "standard_deviation": 0.13, "sites": 6}}], "film": {"cells": 6, "atoms_in_a_cell": {"La": 42, "O": 63}, "atoms_of_all_its_cells_by_number_of_bonds_in_r2scan": {"La": {"5": 21, "6": 139, "7": 86, "8": 6}, "O": {"3": 15, "4": 277, "5": 82, "6": 4}}, "density_in_r2scan_rvv10_g_per_cm3": 6.2, "static_dielectric_constant_in_r2scan": 27.33, "electronic_dielectric_constant_in_r2scan": 4.31, "gap_in_hse06_ev": 4.76, "gap_in_r2scan_ev": 3.74, "cells_found_to_trap_one_hole_stably_with_nothing_added_in_hse06": "6 of 6", "level_of_that_hole_above_valence_edge_in_hse06_ev": {"mean": 0.87, "standard_deviation": 0.08, "sites": 6}, "cells_found_to_trap_one_electron_stably_with_nothing_added_in_hse06": "6 of 6", "level_of_that_electron_above_valence_edge_in_hse06_ev": {"mean": 4.09, "standard_deviation": 0.18, "sites": 6}}, "run_times": ["a batch of r²SCAN relaxations in our DFT code, 70 runs (105 atoms): 15 to 10,168 s each on 16 vCPUs (AMD EPYC).", "a batch of HSE06 relaxations in our DFT code, 33 runs (105 atoms): 42 to 36,100 s each on 16 vCPUs (AMD EPYC, Intel Xeon).", "a batch of HSE06 single points in our DFT code, 6 runs (105 atoms): 993 to 3,847 s each on 16 vCPUs (AMD EPYC)."]}